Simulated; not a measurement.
{"formula": "N2H9InP2O8", "space_group": "Fdd2", "property": "dielectric response", "method": {"name": "r²SCAN perturbation theory, at 0 K", "program": "dft", "known_error": "In our tests against measurements, in r²SCAN, electronic permittivities of main-group and closed-shell compounds were typically 4% too high (65 crystals), but no tested crystal was molecular or hydrogen-bonded."}, "notes": ["The indices and the reflectance, at normal incidence, hold well below the gap and above the vibrations, and the polarisability is by Clausius and Mossotti's relation. A single permittivity is a mean over directions, and the single index and the reflectance follow from the mean electronic permittivity. The principal indices are listed lowest first, and the birefringence is their spread.", "Tensors have x along a and y in the plane of a and b, and a Born tensor is that of the atom at its site's listed position, with a row for each direction of the field. An element's sites are numbered in the structure's order.", "The listed frequencies are harmonic, at Γ and transverse, with each degenerate set given once, and a negative one is imaginary. Stability away from Γ wasn't calculated.", "The remaining notes are on the crystal's structure and ground state.", "The gap in r²SCAN is typically 20 to 30% too narrow, by our tests."], "caution": "Some of these results are doubtful; see the notes after them.", "structure": {"cell": {"a": 9.055, "b": 17.662, "c": 9.842}, "sites": [["N", "16b", 0.0759, 0.101, 0], ["H", "8a", 0, 0, 0.7196], ["H", "16b", 0.0233, 0.3743, 0.5242], ["H", "16b", 0.0739, 0.0763, 0.905], ["H", "16b", 0.1606, 0.1395, -0.0059], ["H", "16b", 0.1474, 0.3107, 0.3232], ["In", "8a", 0, 0, 0.3567], ["P", "16b", 0.0339, 0.2989, 0.8758], ["O", "16b", 0.019, 0.1218, 0.3393], ["O", "16b", 0.0775, 0.2522, 0.751], ["O", "16b", 0.0806, 0.0538, 0.7248], ["O", "16b", 0.0905, 0.247, 0.4444]], "relaxed_in": "r²SCAN", "starting_structure": "a calculated one from the Materials Project"}, "values": {"static_permittivity": null, "electronic_permittivity": 2.64, "ionic_permittivity": null, "refractive_index": 1.62, "principal_refractive_indices": [1.616, 1.62, 1.634], "birefringence": 0.017, "reflectance_below_the_gap": 0.056, "electronic_polarisability_Å3_per_formula_unit": 16.6, "static_permittivity_tensor": null, "electronic_permittivity_tensor": [[2.67, 0, 0], [0, 2.62, 0], [0, 0, 2.61]], "born_charges_e": [{"site": "N", "mean": -0.81, "tensor": [[-0.79, 0.02, 0.01], [-0.01, -0.73, 0.2], [0.05, 0.14, -0.91]]}, {"site": "H1", "mean": 1.06, "tensor": [[1.42, 1.34, 0], [1.03, 1.47, 0], [0, 0, 0.27]]}, {"site": "H2", "mean": 0.5, "tensor": [[0.8, -0.09, 0.19], [-0.05, 0.35, 0.04], [0.2, 0.01, 0.35]]}, {"site": "H3", "mean": 0.54, "tensor": [[0.26, -0.03, -0.05], [-0.04, 0.33, 0.21], [-0.03, 0.23, 1.03]]}, {"site": "H4", "mean": 0.51, "tensor": [[0.73, 0.33, -0.06], [0.32, 0.53, -0.07], [-0.1, -0.11, 0.28]]}, {"site": "H5", "mean": 0.61, "tensor": [[0.4, 0.26, -0.21], [0.23, 0.74, -0.5], [-0.16, -0.46, 0.69]]}, {"site": "In", "mean": 3.58, "tensor": [[3.42, -0.06, 0], [0.2, 3.61, 0], [0, 0, 3.7]]}, {"site": "P", "mean": 3.52, "tensor": [[3.7, -0.1, -0.18], [-0.14, 3.6, -0.33], [-0.11, 0.02, 3.27]]}, {"site": "O1", "mean": -1.76, "tensor": [[-1.42, 0.38, 0.13], [0.35, -2.73, -0.3], [0.08, -0.18, -1.12]]}, {"site": "O2", "mean": -1.71, "tensor": [[-1.54, 0.27, 0.65], [0.2, -1.4, -0.44], [0.56, -0.58, -2.18]]}, {"site": "O3", "mean": -1.85, "tensor": [[-2.41, -0.5, 0.6], [-0.34, -1.55, -0.11], [0.6, -0.12, -1.61]]}, {"site": "O4", "mean": -1.87, "tensor": [[-2.15, -0.63, -0.67], [-0.56, -1.67, -0.15], [-0.65, -0.17, -1.79]]}], "infrared_active_frequencies_cm-1": [-488, -409, 76, 86, 90, 106, 109, 127, 130, 135, 137, 151, 154, 156, 167, 175, 179, 182, 193, 212, 214, 220, 241, 246, 257, 259, 302, 305, 344, 344, 346, 356, 370, 374, 379, 386, 389, 427, 429, 456, 469, 474, 509, 510, 519, 520, 533, 547, 551, 563, 577, 579, 641, 664, 666, 943, 949, 974, 1026, 1027, 1033, 1061, 1077, 1079, 1090, 1140, 1192, 1347, 1385, 1389, 1432, 1436, 1438, 1461, 1465, 1509, 1530, 1540, 1540, 1720, 1734, 1735, 1739, 1783, 1783, 3027, 3028, 3036, 3210, 3211, 3214, 3288, 3288, 3294, 3338, 3339, 3342], "permittivity_that_each_adds": null, "other_optical_frequencies_cm-1": [63, 118, 136, 142, 187, 198, 228, 263, 316, 349, 375, 407, 453, 516, 529, 549, 565, 671, 969, 1029, 1039, 1171, 1356, 1449, 1511, 1529, 1720, 1744, 3032, 3218, 3309, 3338], "highest_polar_longitudinal_frequency_cm-1": 3374}, "ground_state": {"method": "r²SCAN", "program": "dft", "energy_above_hull_meV_per_atom": 0, "magnetic_order": "none"}, "notes_on_the_results": {"notes": ["The static permittivity is too unsure to count as a result. A vibration at Γ is imaginary, at 488i cm⁻¹, so in r²SCAN the crystal would distort, unless zero-point motion or heat holds it. The ions' response holds only at a minimum. Moving the atoms along the vibration at 488i cm⁻¹ would lower the space group to Cc. From the electrons and the real vibrations alone, the static permittivity would be 12.0 along a, 6.14 along b and 7.48 along c, with a mean of 8.53. That leaves out a polar vibration that came out imaginary or at zero, so a real crystal's value may be far higher for a field along that vibration's dipole.", "The lowest optical vibration's kinetic energy is 61% H, 23% P and 10% O, and the highest one's 91% H.", "By site, the lowest vibration's kinetic energy is 54% H1 and 23% P.", "A proton lies in a short hydrogen bond, which harmonic vibrations describe poorly."]}, "run_times": {"this_property": ["r²SCAN DFPT Γ-point phonons, permittivity and Born charges with their ground state (44 atoms, 32 k-points, further k-points of its own for the field's response): 1.9 min on 16 vCPUs (Intel Xeon)."]}}